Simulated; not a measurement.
{"formula": "YScInGa", "space_group": "F-43m", "property": "Bader charges", "method": {"name": "r²SCAN, with Bader's analysis of the density", "program": "our DFT code", "known_error": "In our tests on over 100 crystals, our DFT code's and VASP's mean charges of an element differed by 0.01 e in the median, and by about 0.3 e at most, in perchlorates, where our DFT code's match a calculation with all the electrons."}, "notes": ["A Bader charge is not an oxidation state: in a salt it's usually smaller, and in an alloy it also counts how the atoms share the space.", "Our own script averages the atoms' charges, and gives any maximum of the density on a bond between two like atoms of a non-metal or metalloid to those atoms.", "Electrons between the atoms, as in an electride, count as an atom's unless the density has a maximum there."], "structure": {"cell": {"a": 7.129}, "sites": [["Y", "4a", 0, 0, 0], ["Sc", "4b", 0.5, 0.5, 0.5], ["In", "4c", 0.25, 0.25, 0.25], ["Ga", "4d", 0.75, 0.75, 0.75]], "relaxed_in": "r²SCAN", "starting_structure": "a calculated one from the Alexandria database"}, "values": {"mean_charges_e": {"Y": 1.41, "Sc": 1.35, "In": -1.42, "Ga": -1.34}, "mean_basin_volumes_Å3": {"Y": 17.2, "Sc": 13.7, "In": 31.7, "Ga": 28.1}}, "ground_state": {"method": "r²SCAN", "program": "our DFT code", "energy_above_hull_meV_per_atom": 120, "magnetic_order": "none"}, "run_times": {"this_property": ["Our DFT code, r²SCAN single point with Bader charges (4 atoms, 13×13×13 k-mesh): 15 s on 4 vCPUs (Intel Xeon)."]}}